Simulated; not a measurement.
{"material": "amorphous Si₀.₈Sc₀.₂O₁.₉ on GaN", "family": "amorphous insulators on GaN and silicon carbide", "design": {"channel": "GaN", "host": "Si", "guest": "Sc", "share": 0.2, "nitrogen": 0}, "what": "one cell of amorphous Si₀.₈Sc₀.₂O₁.₉", "formula": "Sc8O76Si32", "method": "Quenched from the melt with the learned potential PET-MAD, which also gave the vibrations, and relaxed with its cell in r²SCAN (our DFT code). The gap with vibrations is from one snapshot, so its difference from the gap at rest is noisy. A gap is at Γ. It passes over one filled level for every 20 anions, and up to as many empty ones that are spread over fewer than ten atoms. The optical permittivity is from r²SCAN in VASP.", "check_against_measurements": {"summary": "Barriers for holes were compared with 18 photoemission values from three groups, mostly of simple oxides on GaN. A change of insulator within one group's values was 0.63 eV off, against 1.03 eV for predicting no change, but among the metal oxides alone it was hardly better than predicting no change. Barriers for electrons failed the same check (1.6 eV off, no better than no change), and oxynitrides, the interface's own dipole and the other properties are unchecked.", "properties": {"barrier for holes": {"bar": "missed, with an error in a change of 0.63 eV, where 0.5 was allowed and predicting no change gives 1.03", "least_change_taken_as_resolved": "0.65 eV"}}, "failed": {"barrier for electrons": "an error in a change of 1.63 eV, against a bar of 0.50 and 1.60 for predicting no change"}}, "known_limit": "Against 12 measured cases on GaN and SiC, ten of this method's conduction edges were within about 0.8 eV, as often high as low. MgO's was about 3 eV too low, and that of an oxide of Al and Ti 1.5 eV too high. So a change in the barrier for electrons between insulators was no better than predicting none.", "caveats": ["By our own rule, a cell is partly crystallised if its cations' strongest Bragg peak is over half a perfect crystal's. Glassy ones have 0.15 to 0.4 of it, and some lie between.", "The hybrid's gaps of these glasses can miss those of real films by about 2 eV either way. Silica's is 9.9 eV against a measured 8.9 (Afanas'ev and Stesmans, 2000), and MgO's barriers on GaN are 2.3 eV for holes and 0.1 for electrons, against a measured 1.2 and 2.8 (Supardan and colleagues, 2019)."], "quench_ps": 13.8, "partly_crystallised": false, "density_g_cm3": 2.492, "optical_permittivity_zz": 2.421, "gap_ev": {"r2scan": 5.182, "hse06": 6.55, "dielectric_dependent_pbe0": 8.683, "dielectric_dependent_pbe0_with_vibrations": 9.1}, "cations": {"Sc": {"anions_around": 5.375, "median_bond_angstrom": 2.067}, "Si": {"anions_around": 4.0, "median_bond_angstrom": 1.621}}, "largest_force_left_ev_angstrom": 0.043, "structure_from_learned_potential": {"lattice_angstrom": [[11.801, 0.0, 0.0], [0.0, 11.801, 0.0], [0.0, 0.0, 11.801]], "sites_fractional": [["O", 0.4753, 0.7653, 0.3188], ["O", 0.7785, 0.0805, 0.4357], ["O", 0.0538, 0.6108, 0.5307], ["O", 0.5612, 0.3965, 0.8502], ["Si", 0.1064, 0.6856, 0.6329], ["Si", 0.8026, 0.7871, 0.5633], ["Sc", 0.7861, 0.4313, 0.2857], ["Si", 0.9754, 0.2737, 0.0092], ["O", 0.776, 0.0643, 0.9147], ["O", 0.0517, 0.3228, 0.6975], ["O", 0.124, 0.8134, 0.5734], ["Si", 0.94, 0.8219, 0.7663], ["O", 0.4541, 0.7555, 0.5374], ["O", 0.2394, 0.3782, 0.1065], ["Sc", 0.2935, 0.9638, 0.9065], ["Si", 0.903, 0.7477, 0.0166], ["Sc", 0.3182, 0.7451, 0.7886], ["O", 0.1663, 0.0242, 0.1779], ["O", 0.1235, 0.8662, 0.3555], ["Si", 0.2864, 0.9494, 0.1831], ["O", 0.2432, 0.2816, 0.3016], ["Si", 0.0956, 0.0755, 0.072], ["O", 0.7219, 0.047, 0.1322], ["Si", 0.6878, 0.4299, 0.8065], ["O", 0.4278, 0.835, 0.9034], ["O", 0.78, 0.4346, 0.9048], ["Si", 0.2263, 0.2714, 0.4361], ["O", 0.7282, 0.2952, 0.4897], ["O", 0.327, 0.3252, 0.5122], ["O", 0.8438, 0.2561, 0.3119], ["O", 0.2765, 0.9127, 0.7434], ["O", 0.5198, 0.7915, 0.1065], ["O", 0.2749, 0.9365, 0.5073], ["Si", 0.0052, 0.3292, 0.5693], ["O", 0.6258, 0.4517, 0.3233], ["O", 0.5583, 0.7565, 0.7224], ["O", 0.8867, 0.6186, 0.9754], ["O", 0.0244, 0.7647, 0.0797], ["O", 0.8037, 0.8015, 0.0948], ["Si", 0.5053, 0.0837, 0.5956], ["Si", 0.4356, 0.4464, 0.8279], ["Si", 0.6535, 0.2829, 0.6026], ["O", 0.3697, 0.3842, 0.725], ["Si", 0.7828, 0.788, 0.2334], ["O", 0.8966, 0.5241, 0.3695], ["O", 0.364, 0.4308, 0.9398], ["O", 0.2773, 0.7205, 0.424], ["O", 0.6716, 0.5595, 0.7567], ["Si", 0.1997, 0.828, 0.457], ["O", 0.6257, 0.9205, 0.9632], ["Si", 0.5011, 0.493, 0.2952], ["Si", 0.323, 0.3164, 0.1946], ["Si", 0.4072, 0.305, 0.6202], ["O", 0.8595, 0.2355, 0.064], ["O", 0.3399, 0.9878, 0.3028], ["O", 0.4133, 0.1698, 0.6551], ["O", 0.9079, 0.7657, 0.2807], ["O", 0.42, 0.3925, 0.2514], ["Si", 0.543, 0.8147, 0.9739], ["Sc", 0.0239, 0.8743, 0.2281], ["O", 0.1577, 0.1384, 0.7415], ["Si", 0.2312, 0.4244, 0.977], ["O", 0.8226, 0.8151, 0.6968], ["Si", 0.8304, 0.9623, 0.3867], ["O", 0.9774, 0.4102, 0.9982], ["O", 0.4413, 0.5631, 0.4033], ["O", 0.3609, 0.1183, 0.9147], ["O", 0.9304, 0.0046, 0.3017], ["Si", 0.928, 0.5602, 0.4953], ["O", 0.6698, 0.81, 0.5374], ["O", 0.1727, 0.3324, 0.8879], ["O", 0.9267, 0.4413, 0.5677], ["Si", 0.5521, 0.8232, 0.6037], ["Si", 0.413, 0.6963, 0.4198], ["O", 0.5599, 0.1248, 0.0131], ["O", 0.3838, 0.2106, 0.1304], ["Sc", 0.1574, 0.9886, 0.667], ["O", 0.5338, 0.3468, 0.5859], ["O", 0.373, 0.9954, 0.0843], ["O", 0.1834, 0.5508, 0.9831], ["O", 0.6792, 0.6988, 0.2428], ["Si", 0.1043, 0.2494, 0.8004], ["Sc", 0.9328, 0.0274, 0.9032], ["Si", 0.5785, 0.6486, 0.8018], ["Sc", 0.8519, 0.1236, 0.1856], ["Si", 0.5452, 0.7115, 0.2125], ["Si", 0.3279, 0.0379, 0.428], ["O", 0.8713, 0.8826, 0.4916], ["O", 0.6056, 0.699, 0.9254], ["O", 0.0151, 0.713, 0.7338], ["O", 0.9076, 0.8309, 0.9021], ["Si", 0.6727, 0.0424, 0.0054], ["O", 0.4984, 0.5851, 0.1909], ["O", 0.0017, 0.9451, 0.7504], ["Si", 0.8591, 0.4859, 0.0067], ["O", 0.8387, 0.6579, 0.5391], ["O", 0.9669, 0.0206, 0.0805], ["O", 0.4545, 0.0742, 0.4666], ["O", 0.5195, 0.9532, 0.6355], ["O", 0.7374, 0.8964, 0.3087], ["Sc", 0.1821, 0.7067, 0.0441], ["O", 0.1101, 0.3283, 0.4791], ["O", 0.2164, 0.7861, 0.9098], ["O", 0.4514, 0.5856, 0.8027], ["O", 0.7205, 0.3386, 0.7091], ["Si", 0.4245, 0.1215, 0.0337], ["O", 0.2491, 0.8221, 0.1567], ["O", 0.136, 0.0253, 0.9528], ["Si", 0.8244, 0.2103, 0.4403], ["O", 0.9305, 0.2191, 0.5288], ["O", 0.2325, 0.1339, 0.4569], ["O", 0.9927, 0.2082, 0.8822], ["O", 0.2247, 0.6497, 0.6856], ["O", 0.6256, 0.1475, 0.6146], ["O", 0.8044, 0.4766, 0.1288], ["O", 0.0786, 0.2121, 0.0829]]}, "structure_after_r2scan": {"lattice_angstrom": [[11.866, 0.249, 0.018], [0.249, 11.596, -0.575], [0.018, -0.575, 12.017]], "sites_fractional": [["O", 0.4671, 0.7604, 0.2881], ["O", 0.7868, 0.083, 0.4413], ["O", 0.0629, 0.5986, 0.5184], ["O", 0.5618, 0.3998, 0.8639], ["Si", 0.1165, 0.6788, 0.6202], ["Si", 0.8074, 0.7882, 0.5529], ["Sc", 0.8077, 0.4178, 0.257], ["Si", 0.9761, 0.2854, 0.0305], ["O", 0.7591, 0.0682, 0.9415], ["O", 0.0348, 0.3263, 0.7208], ["O", 0.1291, 0.8064, 0.568], ["Si", 0.9432, 0.8236, 0.7585], ["O", 0.4592, 0.7771, 0.5081], ["O", 0.2437, 0.3888, 0.1167], ["Sc", 0.2973, 0.9635, 0.9006], ["Si", 0.9027, 0.7594, 0.0014], ["Sc", 0.3324, 0.74, 0.7697], ["O", 0.1582, 0.0296, 0.1792], ["O", 0.1099, 0.8511, 0.3587], ["Si", 0.2767, 0.9479, 0.1808], ["O", 0.2379, 0.3259, 0.3219], ["Si", 0.0961, 0.0795, 0.0722], ["O", 0.7184, 0.0706, 0.1568], ["Si", 0.6867, 0.4212, 0.8151], ["O", 0.4417, 0.8485, 0.883], ["O", 0.7785, 0.4365, 0.911], ["Si", 0.2312, 0.2888, 0.4473], ["O", 0.7264, 0.2949, 0.5073], ["O", 0.3339, 0.335, 0.5253], ["O", 0.8535, 0.2531, 0.3295], ["O", 0.2758, 0.906, 0.7376], ["O", 0.4948, 0.7551, 0.0715], ["O", 0.2551, 0.9461, 0.5022], ["Si", 0.0048, 0.3335, 0.5896], ["O", 0.6461, 0.436, 0.2973], ["O", 0.5395, 0.7272, 0.6925], ["O", 0.8861, 0.6254, 0.9616], ["O", 0.0254, 0.778, 0.0579], ["O", 0.8074, 0.8214, 0.0854], ["Si", 0.5013, 0.0745, 0.5992], ["Si", 0.4359, 0.4519, 0.8449], ["Si", 0.6522, 0.2708, 0.6125], ["O", 0.3668, 0.3905, 0.7416], ["Si", 0.7788, 0.7889, 0.2137], ["O", 0.9127, 0.4943, 0.366], ["O", 0.3626, 0.4405, 0.9531], ["O", 0.2843, 0.7191, 0.4086], ["O", 0.6686, 0.5392, 0.7499], ["Si", 0.1962, 0.8236, 0.4508], ["O", 0.6159, 0.9223, 0.0079], ["Si", 0.5209, 0.4834, 0.2772], ["Si", 0.3156, 0.3273, 0.21], ["Si", 0.4077, 0.3092, 0.6321], ["O", 0.8693, 0.2699, 0.1091], ["O", 0.3324, 0.9751, 0.3017], ["O", 0.4107, 0.1724, 0.6578], ["O", 0.902, 0.7501, 0.2558], ["O", 0.4315, 0.3843, 0.2485], ["Si", 0.5415, 0.8167, 0.9659], ["Sc", 0.0249, 0.8541, 0.2253], ["O", 0.148, 0.1364, 0.7483], ["Si", 0.2317, 0.4239, 0.9893], ["O", 0.8304, 0.8214, 0.6851], ["Si", 0.8302, 0.9586, 0.382], ["O", 0.9767, 0.4187, 0.0045], ["O", 0.4671, 0.569, 0.3852], ["O", 0.3586, 0.1184, 0.933], ["O", 0.9268, 0.9922, 0.2943], ["Si", 0.937, 0.5481, 0.4892], ["O", 0.6728, 0.8063, 0.5394], ["O", 0.1728, 0.3263, 0.9009], ["O", 0.9285, 0.4503, 0.5788], ["Si", 0.5515, 0.8181, 0.5976], ["Si", 0.421, 0.7021, 0.3954], ["O", 0.5452, 0.1318, 0.047], ["O", 0.3517, 0.1975, 0.1566], ["Sc", 0.1517, 0.9806, 0.6712], ["O", 0.535, 0.3455, 0.6077], ["O", 0.3648, 0.9849, 0.0858], ["O", 0.1707, 0.5484, 0.9917], ["O", 0.6722, 0.7083, 0.201], ["Si", 0.0921, 0.2509, 0.8149], ["Sc", 0.9163, 0.035, 0.9072], ["Si", 0.5791, 0.6433, 0.7872], ["Sc", 0.8597, 0.1268, 0.1978], ["Si", 0.5388, 0.6982, 0.1812], ["Si", 0.3234, 0.0336, 0.4272], ["O", 0.869, 0.8783, 0.4805], ["O", 0.6247, 0.7182, 0.8951], ["O", 0.0257, 0.713, 0.7228], ["O", 0.9025, 0.8354, 0.8909], ["Si", 0.6621, 0.0508, 0.0359], ["O", 0.513, 0.5626, 0.1714], ["O", 0.9994, 0.9487, 0.755], ["Si", 0.8592, 0.5008, 0.0062], ["O", 0.8466, 0.6557, 0.5232], ["O", 0.9636, 0.0402, 0.0717], ["O", 0.4502, 0.0489, 0.4735], ["O", 0.5186, 0.9499, 0.6494], ["O", 0.7343, 0.895, 0.3056], ["Sc", 0.1841, 0.7124, 0.0247], ["O", 0.1163, 0.333, 0.5111], ["O", 0.2395, 0.7788, 0.8996], ["O", 0.4544, 0.589, 0.8162], ["O", 0.72, 0.3118, 0.7259], ["Si", 0.411, 0.1165, 0.0542], ["O", 0.2335, 0.8194, 0.1558], ["O", 0.1407, 0.0195, 0.9556], ["Si", 0.8295, 0.2144, 0.452], ["O", 0.9355, 0.2219, 0.5383], ["O", 0.2432, 0.1485, 0.4398], ["O", 0.9844, 0.2108, 0.8999], ["O", 0.2364, 0.643, 0.6668], ["O", 0.6218, 0.1348, 0.6072], ["O", 0.8089, 0.5113, 0.1283], ["O", 0.0839, 0.2212, 0.0897]]}, "run_times": ["r²SCAN and HSE06 on the channel's crystal in our DFT code (4 atoms): 11 s on 16 vCPUs (Intel Xeon).", "melt, quench and vibrations of the glass with PET-MAD, 6 runs (116 atoms): 1,742 to 3,213 s each on 4 vCPUs (AMD EPYC, Intel Xeon).", "r²SCAN relaxation of the glass in our DFT code, 6 runs (116 atoms): 104 to 599 s each on 16 vCPUs (AMD EPYC, Intel Xeon).", "levels of the glass in our DFT code, once with HSE06 and twice with dielectric-dependent PBE0, 6 runs (116 atoms): 260 to 508 s each on 16 vCPUs (AMD EPYC, Intel Xeon).", "melt and quench of the insulator on the channel with PET-MAD, 10 runs (293 atoms): 1,412 to 2,044 s each on 16 vCPUs (AMD EPYC).", "r²SCAN relaxation of the stack in our DFT code, 10 runs (383 atoms): 265 to 794 s each on 16 vCPUs (AMD EPYC, Intel Xeon)."]}